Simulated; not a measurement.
{"formula": "LaCuTe2", "space_group": "P2/m", "property": "band gap", "method": {"name": "HSE06, without phonons or spin–orbit coupling, but for the values that name the coupling", "program": "dft", "known_error": "In our tests on 80 compounds of Cu or Ag, HSE06 missed the measured gap by 0.35 eV on average, and was usually too narrow."}, "notes": ["The change that spin–orbit coupling makes to the gap is from HSE06 made self-consistent with it.", "Coordinates of k are in the reciprocal axes of the conventional cell."], "values": {"band_gap_eV": 0.96, "gap_type": "indirect", "valence_top_at": "Γ", "conduction_bottom_at": "zone-boundary point k = (0.5, 0.5, −0.5)", "least_direct_gap_eV": 1.36, "least_direct_gap_at": "Γ", "band_gap_with_spin_orbit_eV": 0.72, "least_direct_gap_with_spin_orbit_eV": 1.12}, "structure": {"cell": {"a": 7.013, "b": 4.446, "c": 7.75, "beta": 90.03}, "sites": [["La", "1a", 0, 0, 0], ["La", "1f", 0, 0.5, 0.5], ["Cu", "2m", 0.346, 0, 0.666], ["Te", "2m", 0.2736, 0, 0.3337], ["Te", "2n", 0.2735, 0.5, 0.8329]], "relaxed_in": "r²SCAN+rVV10", "starting_structure": "a calculated one from the Alexandria database"}, "ground_state": {"method": "r²SCAN+rVV10", "program": "dft", "energy_above_hull_meV_per_atom": 102, "band_gap_eV": 0.7, "band_gap_with_spin_orbit_eV": 0.53, "magnetic_order": "none"}, "notes_on_the_results": {"notes": ["The remaining notes are on the crystal's structure and ground state.", "Another structure of this formula, one built by analogy with a form of LaCuSe₂, in space group P2_1/c, lies 57 meV per atom below the crystal."]}, "run_times": {"this_property": ["HSE06 single point with band energies, 2 runs (8 atoms): 10 s (18 k-points, bands at 1 k-point) and 34 s (72 k-points, bands at 3 k-points) on 16 vCPUs (Intel Xeon).", "HSE06 single point (8 atoms, 72 k-points): 33 s on 16 vCPUs (Intel Xeon).", "HSE06+SOC single point with band energies (8 atoms, 18 k-points, bands at 1 k-point): 45 s on 16 vCPUs (AMD EPYC).", "Together these used 33 vCPU-minutes."]}}